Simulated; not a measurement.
{"formula": "InNpBr4", "space_group": "C2/c", "property": "band gap", "method": {"name": "HSE06, without phonons or spin–orbit coupling", "program": "dft", "known_error": "We have no test on such magnets, and in our tests on four magnetic dioxides of actinides HSE06 missed the measured gap by 0.3 eV on average."}, "notes": ["The least direct gap is taken within one spin.", "HSE06's band edges were sought on its k-mesh, at points where the ground state's bands lie at or near their edges, and where its own levels pointed to a narrower gap. So a place that symmetry doesn't fix is usually taken from those bands, and is only rough.", "Spin–orbit coupling, which is left out, splits a partly filled f shell, and may change this gap markedly.", "Coordinates of k are in the reciprocal axes of the conventional cell.", "The remaining notes are on the crystal's structure and ground state.", "A partly filled 5f shell has several states in r²SCAN, and a calculation can end in one that is up to 0.1 eV per atom above the lowest, with another gap and another ranking of the magnetic orders.", "The ground state's moments on neptunium are the spins alone, without the orbital moments that spin–orbit coupling brings. The real moments on neptunium, and their order, may be quite different, or they may vanish.", "r²SCAN puts the filled 5f levels of neptunium too high and the empty ones too low, so the real gap may be much wider than r²SCAN's, as it was by 1.5 to 2 eV in our tests of three dioxides.", "r²SCAN+rVV10 can choose the wrong magnetic order, or give one to a crystal that really has none."], "caution": "The crystal's structure or ground state is in some doubt; see the notes after the results.", "structure": {"cell": {"a": 9.806, "b": 15.175, "c": 7.305, "beta": 127.63}, "sites": [["In", "4e", 0, 0.1454, 0.25], ["Np", "4e", 0, 0.5874, 0.25], ["Br", "8f", 0.1633, 0.2806, 0.6721], ["Br", "8f", 0.2307, 0.4659, 0.2332]], "relaxed_in": "r²SCAN+rVV10", "starting_structure": "a calculated one from the Alexandria database"}, "values": {"band_gap_eV": 3.22, "gap_type": "indirect", "valence_top_at": "zone-boundary point k = (0.5, 0.5, −0.5)", "conduction_bottom_at": "near k = (0.67, 0, −0.33)", "least_direct_gap_eV": 3.3, "least_direct_gap_at": "near k = (0.67, 0, −0.33)", "band_gap_with_spin_orbit_eV": null}, "ground_state": {"method": "r²SCAN+rVV10", "program": "dft", "energy_above_hull_meV_per_atom": 76, "band_gap_eV": 1.73, "band_gap_with_spin_orbit_eV": 1.65, "magnetic_order": "ferromagnetic", "kind_of_order_is_decided_in_this_method": false}, "notes_on_the_results": {"notes": ["Both edges belong to the majority spin.", "HSE06 with spin–orbit coupling isn't set up here for magnets. The change that the coupling makes in r²SCAN+rVV10 would leave a gap of 3.14 eV, but what it does to this partly filled shell there needn't hold in HSE06.", "The remaining notes are on the crystal's structure and ground state.", "The magnetic order is undecided, since the lowest states are too close to rank with confidence.", "The gap depends on the order: in r²SCAN+rVV10 and on the same k-points, another state, with opposed spins and no net moment, has a gap that is 0.10 eV wider."]}, "run_times": {"this_property": ["HSE06 single point with band energies (12 atoms, 3×3×3 k-mesh, bands at 6 k-points, spin-polarised): 13 min on 16 vCPUs (Intel Xeon).", "HSE06 single point with band energies (12 atoms, 3×3×3 k-mesh, bands at 6 k-points, spin-polarised): 8.1 min on 32 vCPUs (Intel Xeon).", "PBEsol+U single point, 3 runs (12 atoms, 6 k-points, spin-polarised): 15 to 99 s each on 4 vCPUs (Intel Xeon), summing to 3.1 min.", "PBEsol+U search for the lowest filling of the orbitals (12 atoms, 6 k-points, spin-polarised, light settings): 2.6 min on 4 vCPUs (Intel Xeon).", "Together these used 8.1 vCPU-hours."]}}